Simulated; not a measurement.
{"material": "amorphous SiO₂/largely crystalline HfO₂ with an oxide layer of 75% Th and 25% Sr", "family": "dipole layers between amorphous silica and largely crystalline hafnia", "design": {"dopant": "Sr", "codopant": "Th", "share": 75}, "added_cations_1e14_per_cm2": {"Sr": 1.81, "Th": 5.44}, "method": "Learned potentials made this structure. NEP89 quenched the two films, and PET-MAD relaxed them, and then, with every mass set to 25 u, melted the middle of the stack at 5000 K, held it at 3200 K for 4.5 ps, cooled it to 1400 K in 9 ps and then to 100 K, and relaxed it. r²SCAN at 500 eV (PAW, Γ point, dipole correction) then relaxed it for up to 12 steps, towards 0.12 eV/Å. Atoms tagged 0 stayed where the potentials put them, and those tagged 2 moved as one body. The undoped stacks' and crystalline oxides' values were calculated beforehand in the DFT code, with the same PAW files. A threshold shift is the vacuum step of a blank, which is the same stack with a layer of HfO₂, less this stack's.", "check_against_measurements": "This method missed its check: for six elements, differences between mean shifts were 0.32 V off, where 0.25 was allowed and predicting no change gives 0.44. That supports a large change's direction, and not its size. The other quantities are unchecked. Measured with Sr alone, in other stacks: the most negative of five caps of unknown dose (Kirsch et al., Applied Physics Letters, 2008), whose shifts were 0.25 to 0.6 V in size (Sivasubramani et al., VLSI Symposium 2007). No measured shift was compared for Th.", "limits": "There is no silicon channel, gate metal or fixed charge, and the layer was put at the interface by hand. The potentials have no explicit long-range electrostatics. PET-MAD's energies favour large dipoles more than r²SCAN's do, so it probably exaggerates differences between layers. The slab's free faces can set its gap. The melt's height is fixed by an assumed volume for each oxide, which the added thickness mostly repeats.", "note": "This is one small glass. Its step scatters from glass to glass by 0.6 to 1.2 V, depending on the layer, so only the mean of many is a prediction. A state's shares are as the DFT code divides it among the atoms, and another division would give other shares.", "zero_of_the_shifts": "The blank only adds HfO₂ to HfO₂, which should shift nothing, yet its vacuum step lies 0.26 ± 0.05 V from that of the stack with no layer, for an unknown cause. So the zero of these shifts is unsure by about that much, and those from the blank were mostly more negative than the measured ones.", "threshold_shift_of_all_cells_V": {"mean": -0.555, "standard_error": 0.072, "cells": 128, "mean_from_the_stack_with_no_layer": -0.291}, "r2SCAN": {"vacuum_step_hafnia_less_silica_eV": -1.304, "slab_gap_eV": 4.057, "highest_filled_state_shares": {"O": 0.95, "Si": 0.04, "Hf": 0.0, "Th": 0.0, "Sr": 0.01}, "lowest_empty_state_shares": {"O": 0.39, "Si": 0.0, "Hf": 0.61, "Th": 0.0, "Sr": 0.0}, "threshold_shift_V": -0.319, "largest_force_left_eV_per_angstrom": 0.051, "dopants": {"Sr": {"effective_coordination_number": 6.57, "oxygen_bond_angstrom": 2.592, "share_of_its_oxygens_on_Si": 0.75, "share_of_its_oxygens_on_Hf": 0.33}, "Th": {"effective_coordination_number": 5.62, "oxygen_bond_angstrom": 2.343, "share_of_its_oxygens_on_Si": 0.42, "share_of_its_oxygens_on_Hf": 0.5}}, "Si_O_Si_bridges": 42, "oxygens_on_one_Si": 12, "O_O_bonds": 0}, "structure_from_the_learned_potentials": {"cell_angstrom": [10.5, 10.5, 29.0], "elements": "O Si O Si O O O Si Si Si Si O O O O O O O Si O O O O O O O O Si Si O O O Si Si Si Si O O O O O Si O Si Si O O Si O O O Si Si Si O O Si O O O O O O O O O O Si Si O O Si O O O O Hf O Hf O Hf O O O O O O O Hf O O O O Hf O Hf Hf Hf Hf Hf O O O O O O O O Hf Hf O O O O O O O O Hf Hf O O Hf O Hf O O Hf O Hf O Hf O O Hf O Hf O Hf Hf O Hf O O Th O O O O Th Sr O Th O O Sr O Th O Th O O O Th O O", "tags": "1110001101110111100011001101110100101100111100011110000000010000010000011221121111111212211212212211222212111121112221121222222221121121221211221111111111111111111111", "positions_angstrom": [[2.584, 0.209, 12.828], [2.876, 4.041, 13.916], [6.227, 3.258, 13.863], [8.991, 2.382, 6.175], [5.299, 9.043, 7.074], [9.316, 6.219, 5.089], [0.442, 4.434, 18.28], [7.984, 0.488, 11.577], [4.609, 7.704, 7.657], [2.128, 5.088, 11.15], [6.93, 1.815, 14.08], [3.246, 2.078, 10.285], [9.418, 9.768, 7.436], [6.61, 10.168, 11.674], [7.016, 5.426, 9.476], [1.914, 10.384, 10.153], [4.474, 5.003, 9.329], [3.86, 3.095, 7.962], [1.38, 1.75, 6.534], [6.755, 5.609, 5.081], [6.255, 2.867, 9.277], [4.565, 7.702, 9.284], [10.026, 8.776, 5.088], [5.055, 3.831, 5.822], [2.116, 6.283, 16.235], [8.498, 5.092, 12.299], [8.08, 2.36, 7.529], [4.223, 7.44, 10.836], [9.603, 5.815, 11.402], [9.444, 7.399, 11.795], [10.437, 7.407, 7.286], [8.458, 7.01, 17.98], [5.292, 5.45, 5.755], [2.692, 6.386, 6.106], [2.724, 1.019, 9.261], [8.342, 5.941, 8.715], [2.888, 4.164, 12.252], [9.53, 5.613, 9.776], [0.071, 2.704, 6.447], [8.96, 0.892, 5.47], [1.993, 4.493, 9.656], [2.347, 9.766, 11.561], [0.662, 5.449, 11.767], [10.133, 8.753, 11.27], [9.948, 10.167, 5.938], [8.339, 5.241, 7.274], [8.464, 3.611, 5.256], [7.304, 1.706, 8.807], [9.33, 10.061, 11.758], [1.137, 8.711, 11.924], [4.083, 4.965, 14.522], [4.161, 2.634, 6.44], [5.199, 0.071, 7.589], [8.218, 5.172, 5.655], [0.951, 0.298, 5.936], [2.693, 2.35, 5.768], [10.4, 7.28, 5.656], [2.547, 5.174, 7.199], [3.906, 0.121, 8.567], [10.31, 8.699, 9.674], [8.208, 7.57, 8.555], [5.4, 6.366, 7.122], [3.919, 6.022, 5.072], [6.625, 0.3, 8.296], [1.715, 1.569, 8.097], [3.756, 8.906, 11.476], [4.995, 1.237, 6.463], [9.597, 8.398, 8.286], [3.162, 4.442, 8.527], [3.12, 7.67, 7.0], [1.366, 6.71, 5.254], [5.884, 4.353, 9.869], [2.68, 8.632, 19.024], [1.865, 9.8, 23.924], [1.866, 6.302, 23.928], [3.333, 3.272, 19.56], [4.908, 4.603, 19.62], [1.863, 2.8, 23.925], [6.569, 9.958, 18.273], [8.924, 4.084, 16.64], [4.357, 7.883, 19.704], [0.183, 2.635, 15.586], [5.668, 2.765, 20.301], [5.648, 6.337, 20.351], [7.294, 7.945, 13.981], [4.27, 4.552, 21.915], [10.166, 6.357, 15.375], [9.52, 4.558, 21.914], [3.016, 8.051, 23.5], [7.303, 9.509, 16.543], [0.202, 9.802, 20.138], [9.523, 8.05, 21.915], [10.398, 8.732, 17.775], [3.012, 1.051, 23.497], [6.791, 1.053, 22.111], [0.546, 4.617, 16.186], [0.43, 9.8, 22.395], [5.681, 6.302, 22.399], [7.55, 5.296, 17.347], [9.508, 8.083, 19.455], [9.517, 1.057, 21.912], [1.545, 4.552, 22.11], [9.556, 9.804, 23.863], [9.554, 2.805, 23.864], [5.597, 4.537, 17.695], [9.558, 6.302, 23.87], [2.24, 0.04, 16.444], [6.562, 5.944, 15.676], [1.516, 9.93, 18.2], [9.659, 4.601, 19.834], [6.795, 4.554, 22.109], [5.221, 0.935, 18.023], [2.361, 3.424, 16.869], [7.845, 4.593, 19.251], [4.266, 1.052, 21.914], [7.117, 6.302, 23.928], [4.307, 9.803, 23.872], [0.15, 1.254, 18.14], [4.371, 1.277, 19.8], [8.262, 1.053, 23.496], [3.717, 6.102, 18.776], [4.307, 6.3, 23.868], [8.266, 8.051, 23.499], [1.55, 8.052, 22.109], [3.013, 4.55, 23.499], [7.114, 2.804, 23.926], [6.797, 8.051, 22.11], [5.677, 2.803, 22.398], [7.116, 9.801, 23.925], [9.412, 0.868, 19.769], [1.447, 4.679, 14.303], [5.678, 9.801, 22.4], [8.053, 1.329, 18.382], [3.874, 7.869, 14.665], [0.427, 2.802, 22.396], [0.005, 2.737, 20.246], [8.264, 4.553, 23.498], [1.541, 1.051, 22.108], [1.684, 2.801, 18.572], [0.429, 6.303, 22.399], [5.293, 9.858, 20.18], [9.079, 1.869, 16.634], [4.272, 8.058, 21.918], [4.304, 2.802, 23.867], [1.217, 0.723, 14.702], [3.05, 2.48, 14.248], [2.489, 0.946, 19.188], [5.753, 4.235, 11.461], [9.642, 0.231, 15.637], [9.005, 8.392, 15.75], [4.712, 2.487, 16.152], [0.577, 8.89, 14.622], [6.522, 5.43, 13.291], [7.399, 1.902, 15.607], [5.418, 7.086, 11.874], [4.499, 2.08, 12.132], [8.143, 1.304, 10.159], [1.644, 7.099, 14.21], [2.916, 6.516, 11.125], [5.565, 9.041, 13.412], [10.417, 6.404, 20.227], [5.694, 0.739, 14.081], [5.406, 8.213, 18.026], [4.315, 6.437, 16.549], [8.139, 9.585, 19.623], [8.013, 1.491, 12.895]]}, "structure_after_r2SCAN": {"cell_angstrom": [10.5, 10.5, 29.0], "elements": "O Si O Si O O O Si Si Si Si O O O O O O O Si O O O O O O O O Si Si O O O Si Si Si Si O O O O O Si O Si Si O O Si O O O Si Si Si O O Si O O O O O O O O O O Si Si O O Si O O O O Hf O Hf O Hf O O O O O O O Hf O O O O Hf O Hf Hf Hf Hf Hf O O O O O O O O Hf Hf O O O O O O O O Hf Hf O O Hf O Hf O O Hf O Hf O Hf O O Hf O Hf O Hf Hf O Hf O O Th O O O O Th Sr O Th O O Sr O Th O Th O O O Th O O", "tags": "1110001101110111100011001101110100101100111100011110000000010000010000011221121111111212211212212211222212111121112221121222222221121121221211221111111111111111111111", "positions_angstrom": [[2.637, 0.247, 12.77], [2.952, 4.121, 13.836], [6.272, 3.316, 13.82], [8.991, 2.382, 6.175], [5.299, 9.043, 7.074], [9.316, 6.219, 5.089], [0.514, 4.596, 18.151], [8.006, 0.525, 11.539], [4.609, 7.704, 7.657], [2.148, 5.13, 11.111], [6.96, 1.874, 14.042], [3.238, 2.096, 10.272], [9.418, 9.768, 7.436], [6.617, 10.231, 11.616], [7.014, 5.43, 9.462], [1.907, 10.395, 10.125], [4.473, 5.001, 9.324], [3.86, 3.095, 7.962], [1.38, 1.75, 6.534], [6.755, 5.609, 5.081], [6.242, 2.862, 9.268], [4.594, 7.708, 9.275], [10.026, 8.776, 5.088], [5.055, 3.831, 5.822], [2.188, 6.375, 16.14], [8.561, 5.082, 12.278], [8.08, 2.36, 7.529], [4.25, 7.467, 10.823], [9.635, 5.829, 11.376], [9.453, 7.418, 11.754], [10.437, 7.407, 7.286], [8.546, 7.128, 17.872], [5.292, 5.45, 5.755], [2.692, 6.386, 6.106], [2.728, 1.03, 9.252], [8.342, 5.941, 8.715], [2.948, 4.208, 12.175], [9.55, 5.617, 9.752], [0.071, 2.704, 6.447], [8.96, 0.892, 5.47], [1.98, 4.515, 9.634], [2.369, 9.79, 11.525], [0.697, 5.5, 11.74], [10.149, 8.771, 11.242], [9.948, 10.167, 5.938], [8.339, 5.241, 7.274], [8.464, 3.611, 5.256], [7.304, 1.711, 8.8], [9.344, 10.082, 11.721], [1.154, 8.737, 11.895], [4.168, 5.035, 14.431], [4.161, 2.634, 6.44], [5.199, 0.071, 7.589], [8.218, 5.172, 5.655], [0.951, 0.298, 5.936], [2.693, 2.35, 5.768], [10.4, 7.28, 5.656], [2.547, 5.174, 7.199], [3.906, 0.121, 8.567], [10.34, 8.706, 9.653], [8.208, 7.57, 8.555], [5.4, 6.366, 7.122], [3.919, 6.022, 5.072], [6.625, 0.3, 8.296], [1.715, 1.569, 8.097], [3.774, 8.932, 11.442], [4.995, 1.237, 6.463], [9.597, 8.398, 8.286], [3.162, 4.442, 8.527], [3.12, 7.67, 7.0], [1.366, 6.71, 5.254], [5.888, 4.356, 9.858], [2.746, 8.782, 18.934], [1.942, 9.987, 23.808], [1.943, 6.489, 23.812], [3.401, 3.43, 19.447], [4.96, 4.773, 19.541], [1.94, 2.987, 23.809], [6.642, 10.124, 18.161], [8.968, 4.198, 16.527], [4.434, 8.062, 19.603], [0.238, 2.762, 15.466], [5.738, 2.938, 20.196], [5.735, 6.518, 20.24], [7.362, 8.049, 13.894], [4.347, 4.74, 21.799], [10.24, 6.474, 15.223], [9.597, 4.745, 21.798], [3.093, 8.238, 23.384], [7.351, 9.63, 16.436], [0.275, 9.975, 20.027], [9.6, 8.237, 21.799], [10.472, 8.894, 17.66], [3.089, 1.238, 23.381], [6.868, 1.24, 21.995], [0.601, 4.74, 16.067], [0.507, 9.987, 22.279], [5.758, 6.489, 22.283], [7.62, 5.409, 17.269], [9.586, 8.236, 19.321], [9.594, 1.244, 21.796], [1.622, 4.74, 21.994], [9.633, 9.991, 23.747], [9.631, 2.992, 23.749], [5.658, 4.69, 17.625], [9.635, 6.489, 23.754], [2.329, 0.168, 16.37], [6.618, 6.055, 15.604], [1.594, 10.085, 18.116], [9.764, 4.779, 19.717], [6.872, 4.74, 21.993], [5.288, 1.093, 17.92], [2.42, 3.531, 16.764], [7.953, 4.705, 19.152], [4.343, 1.239, 21.799], [7.194, 6.489, 23.812], [4.384, 9.99, 23.756], [0.204, 1.412, 18.031], [4.438, 1.451, 19.685], [8.339, 1.24, 23.38], [3.783, 6.271, 18.697], [4.384, 6.487, 23.752], [8.343, 8.238, 23.383], [1.627, 8.238, 21.993], [3.09, 4.737, 23.383], [7.191, 2.991, 23.81], [6.874, 8.238, 21.995], [5.754, 2.99, 22.282], [7.193, 9.988, 23.809], [9.48, 1.027, 19.659], [1.532, 4.775, 14.21], [5.755, 9.988, 22.284], [8.108, 1.454, 18.278], [3.941, 7.945, 14.597], [0.504, 2.99, 22.28], [0.1, 2.914, 20.134], [8.341, 4.74, 23.382], [1.618, 1.238, 21.992], [1.746, 2.95, 18.473], [0.506, 6.49, 22.283], [5.377, 10.034, 20.074], [9.143, 1.998, 16.536], [4.349, 8.245, 21.802], [4.381, 2.989, 23.751], [1.278, 0.85, 14.633], [3.111, 2.559, 14.172], [2.553, 1.107, 19.097], [5.772, 4.259, 11.446], [9.694, 0.364, 15.533], [9.067, 8.522, 15.636], [4.764, 2.627, 16.075], [0.649, 9.007, 14.558], [6.577, 5.481, 13.254], [7.437, 1.979, 15.562], [5.44, 7.119, 11.86], [4.562, 2.12, 12.073], [8.184, 1.339, 10.129], [1.708, 7.203, 14.119], [2.928, 6.562, 11.09], [5.598, 9.12, 13.376], [10.515, 6.583, 20.118], [5.718, 0.811, 14.04], [5.46, 8.377, 17.922], [4.376, 6.559, 16.479], [8.219, 9.729, 19.5], [8.043, 1.52, 12.86]]}, "run_times": ["melt and quench of 2 cells with the learned potential PET-MAD, 64 runs (166 atoms): 2,112 to 5,669 s each on 4 vCPUs (AMD EPYC, Intel Xeon).", "r²SCAN relaxation, 128 runs (166 atoms): 172 to 1,540 s each on 16 vCPUs (AMD EPYC, Intel Xeon).", "HSE06 single point, 4 runs (166 atoms): 456 to 964 s each on 16 vCPUs (AMD EPYC, Intel Xeon)."]}